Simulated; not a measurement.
{"formula": "Y2MgPd4Ga3", "space_group": "P-4m2", "property": "relaxed structure and formation energy", "method": {"name": "r²SCAN", "program": "dft", "known_error": "On alloys and other crystals with few anions or none in our tests, it missed measured formation enthalpies by 0.05 eV per atom and volumes by 1.5% on average. Its competing phases and elements may have used any of our builds. Put on one zero, their energies agreed within 0.13 meV per atom in nine of ten, but about one magnetic run in fifty ended in another state."}, "notes": ["The hull is built from a list of measured and predicted phases of these elements, in the same method. Most of those were relaxed by a learned potential and then loosely by DFT, which in a few left the potential's cell as it was.", "In our tests the cohesive energies of 22 transition metals missed by 0.4 eV per atom on average, and a compound carries its elements' errors in proportion.", "The states at the Fermi level are averaged over about 0.1 eV.", "A label such as Pd1 counts that element's sites, in the structure's order.", "The formation energy is relative to hcp Y (ferromagnetic in r²SCAN, unlike the real metal; the moments lower that metal by about 40 meV per Y atom), hcp Mg, fcc Pd (ferromagnetic in r²SCAN, unlike the real metal; the moments lower that metal by about 10 meV per Pd atom) and α-Ga.", "Our list of phases has no other structure of this formula, so none was compared."], "values": {"formation_energy_eV_per_atom": -0.807, "energy_above_hull_meV_per_atom": 48, "cohesive_energy_eV_per_atom": 4.29, "band_gap_eV": 0.0, "states_at_fermi_level_per_eV_per_atom": 0.51, "unenhanced_sommerfeld_coefficient_mJ_per_K2_per_mol_of_atoms": 1.21, "density_g_per_cm3": 7.48, "volume_Å3_per_atom": 18.58, "magnetic_order": "none", "dimensions_of_bonding": 3, "is_polar": false, "nearest_neighbours_Å": {"Pd–Ga": 2.48, "Mg–Pd": 2.64, "Y–Pd": 3.1}, "neighbours": {"Y": "8 Pd (4 at 3.10 and 4 at 3.43 Å), 6 Ga (4 at 3.14 and 2 at 3.53 Å) and 2 Mg at 3.53 Å", "Mg": "4 Pd at 2.64 Å, 4 Ga at 2.86 Å and 4 Y at 3.53 Å", "Pd1 and Pd2": "4 Ga at 2.51 Å, 4 Pd at 2.86 Å and 4 Y at 3.43 Å [distorted cuboctahedron]", "Pd3": "3 Ga (1 at 2.48 and 2 at 2.64 Å), 2 Mg at 2.64 Å and 4 Y at 3.10 Å", "Ga1": "4 Pd at 2.64 Å, 4 Mg at 2.86 Å and 4 Y at 3.53 Å", "Ga2": "5 Pd (1 at 2.48 and 4 at 2.51 Å) and 4 Y at 3.14 Å"}, "lowest_mixture_of_other_formulas": [{"formula": "YPdGa2", "space_group": "Cmcm", "share_of_atoms": 0.32, "formation_energy_eV_per_atom": -0.857, "structure_is_from": "the Materials Project"}, {"formula": "YPd2Ga", "space_group": "Pnma", "share_of_atoms": 0.32, "formation_energy_eV_per_atom": -0.921, "structure_is_from": "the Materials Project"}, {"formula": "Mg5Pd6Ga", "space_group": "Immm", "share_of_atoms": 0.24, "formation_energy_eV_per_atom": -0.721, "structure_is_from": "Alexandria"}, {"formula": "YPdGa", "space_group": "Pnma", "share_of_atoms": 0.12, "formation_energy_eV_per_atom": -0.944, "structure_is_from": "the Materials Project"}], "energy_above_that_mixture_meV_per_atom": 48}, "structure": {"cell": {"a": 4.048, "c": 11.338}, "sites": [["Y", "2g", 0, 0.5, 0.2554], ["Mg", "1a", 0, 0, 0], ["Pd", "1c", 0.5, 0.5, 0.5], ["Pd", "1d", 0, 0, 0.5], ["Pd", "2g", 0, 0.5, 0.8506], ["Ga", "1b", 0.5, 0.5, 0], ["Ga", "2g", 0, 0.5, 0.6316]], "relaxed_in": "r²SCAN", "before_relaxation": {"source": "a calculated one from the Alexandria database", "space_group": "P-4m2", "cell": {"a": 4.043, "c": 11.609}, "sites": [["Y", "2g", 0, 0.5, 0.258], ["Mg", "1a", 0, 0, 0], ["Pd", "1c", 0.5, 0.5, 0.5], ["Pd", "1d", 0, 0, 0.5], ["Pd", "2g", 0, 0.5, 0.8492], ["Ga", "1b", 0.5, 0.5, 0], ["Ga", "2g", 0, 0.5, 0.6324]]}}, "notes_on_the_results": {"notes": ["DFT reaches this structure both by itself and after a learned potential has taken the relaxation's first steps. No distortion of lower symmetry was looked for, except any that an order of spins or orbitals brings, so the crystal may be unstable against one.", "No lower state came from starting with parallel or opposed spins. The first, coarse run had moments, which died in the relaxation."]}, "run_times": {"relaxation_and_ground_state": ["The learned potential PET-MAD, first guess at the structure, which DFT may not use (10 atoms): 14 s on 4 vCPUs (Intel Xeon).", "r²SCAN single point, 10 runs (10 atoms): from 14 s (243 k-points, light settings) to 34 s (243 k-points, spin-polarised, light settings) on 4 vCPUs (AMD EPYC), summing to 3.5 min.", "r²SCAN single point, 4 runs (20 atoms, spin-polarised, light settings): from 16 s (98 k-points) to 28 s (108 k-points) on 16 vCPUs (AMD EPYC), summing to 92 s.", "r²SCAN relaxation, 2 runs (10 atoms, 196 k-points, spin-polarised, 7 steps): 21 to 24 s each on 16 vCPUs (AMD EPYC).", "r²SCAN relaxation (10 atoms, 100 k-points, 4 steps): 21 s on 4 vCPUs (AMD EPYC).", "r²SCAN single point with band energies (10 atoms, 256 k-points, bands at 115 k-points): 13 s on 16 vCPUs (AMD EPYC).", "Together these used 56 vCPU-minutes."]}}